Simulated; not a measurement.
{"formula": "KAuH2Cl8", "space_group": "P-1", "property": "band gap", "method": {"name": "HSE06, without phonons or spin–orbit coupling, but for the values that name the coupling", "program": "dft", "known_error": "In our one test on a compound with trivalent Cu, Ag or Au, the mixed-valent AgO, HSE06's gap was a few tenths of an eV narrower than the measured one, though it often overstates other metals' gaps between d levels."}, "notes": ["If this gap lies between the filled and the empty d levels of Au, excitations within that shell can absorb light far below it.", "HSE06's band edges were sought on its k-mesh, at points where the ground state's bands lie at or near their edges, and where its own levels pointed to a narrower gap. So a place that symmetry doesn't fix is usually taken from those bands, and is only rough.", "The change that spin–orbit coupling makes to the gap is from HSE06 made self-consistent with it.", "Coordinates of k are in the reciprocal axes of the conventional cell."], "caution": "The crystal's structure or ground state is in some doubt; see the notes after the results.", "structure": {"cell": {"a": 4.146, "b": 8.51, "c": 8.914, "alpha": 76.03, "beta": 80.34, "gamma": 102.67}, "sites": [["K", "1a", 0, 0, 0], ["Au", "1c", 0, 0.5, 0], ["H", "2i", 0.2399, 0.7828, 0.4027], ["Cl", "2i", -0.0237, 0.285, 0.2178], ["Cl", "2i", 0.3103, 0.6904, 0.102], ["Cl", "2i", 0.3849, 0.5595, 0.5709], ["Cl", "2i", 0.2633, 0.9399, 0.3388]], "relaxed_in": "r²SCAN+rVV10", "starting_structure": "a calculated one from the Alexandria database"}, "values": {"band_gap_eV": 2.94, "gap_type": "indirect, but nearly direct", "valence_top_at": "zone-boundary point k = (0.5, −0.5, 0.5)", "conduction_bottom_at": "near k = (−0.37, 0.56, 0.48)", "least_direct_gap_eV": 2.95, "least_direct_gap_at": "zone-boundary point k = (0.5, −0.5, 0.5)", "band_gap_with_spin_orbit_eV": 2.99, "least_direct_gap_with_spin_orbit_eV": 3.0}, "ground_state": {"method": "r²SCAN+rVV10", "program": "dft", "energy_above_hull_meV_per_atom": 33, "band_gap_eV": 1.86, "band_gap_with_spin_orbit_eV": 1.89, "magnetic_order": "none"}, "notes_on_the_results": {"notes": ["At their nearest, the two edges' k-points lie 0.23 Å⁻¹ apart.", "In hindsight, the test on AgO probably shows no error of HSE06's.", "The remaining notes are on the crystal's structure and ground state.", "The crystal's relaxation moved far from the starting structure."]}, "run_times": {"this_property": ["HSE06 single point with band energies, 2 runs (12 atoms): 18 s (16 k-points, bands at 2 k-points) and 28 s (48 k-points, bands at 6 k-points) on 16 vCPUs (Intel Xeon).", "HSE06+SOC single point with band energies (12 atoms, 16 k-points, bands at 2 k-points): 1.8 min on 16 vCPUs (Intel Xeon).", "Together these used 41 vCPU-minutes."]}}